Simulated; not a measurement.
{"formula": "HfAuIn", "space_group": "F-43m", "property": "dielectric response", "method": {"name": "r²SCAN perturbation theory, at 0 K", "program": "dft"}, "notes": ["In our tests on crystals that have gaps under 1.5 eV and no Pb or Bi, the electronic permittivity was up to 40% off.", "The indices and the reflectance, at normal incidence, hold well below the gap and above the vibrations, and the polarisability is by Clausius and Mossotti's relation.", "The listed frequencies are harmonic, at Γ and transverse, with each degenerate set given once. Stability away from Γ wasn't calculated.", "The static permittivity is for a cell that keeps its shape, so it leaves out any part from a piezoelectric strain.", "The values leave out spin–orbit coupling.", "The remaining notes are on the crystal's structure and ground state.", "In an intermetallic compound, boride, carbide or silicide of a transition metal, the gap in r²SCAN can be too wide as well as too narrow."], "caution": "Some of these results are doubtful; see the notes after them.", "values": {"static_permittivity": 21.9, "electronic_permittivity": 18.8, "ionic_permittivity": 3.05, "refractive_index": 4.34, "principal_refractive_indices": [4.34, 4.34, 4.34], "birefringence": 0.0, "reflectance_below_the_gap": 0.391, "electronic_polarisability_Å3_per_formula_unit": 13.6, "static_permittivity_tensor": [[21.9, 0, 0], [0, 21.9, 0], [0, 0, 21.9]], "electronic_permittivity_tensor": [[18.8, 0, 0], [0, 18.8, 0], [0, 0, 18.8]], "born_charges_e": [{"site": "Hf", "mean": 2.49}, {"site": "Au", "mean": -3.24}, {"site": "In", "mean": 0.76}], "infrared_active_frequencies_cm-1": [138, 161], "permittivity_that_each_adds": [1.48, 1.57], "other_optical_frequencies_cm-1": [], "highest_polar_longitudinal_frequency_cm-1": 169}, "structure": {"cell": {"a": 6.43}, "sites": [["Hf", "4a", 0, 0, 0], ["Au", "4c", 0.25, 0.25, 0.25], ["In", "4b", 0.5, 0.5, 0.5]], "relaxed_in": "r²SCAN", "starting_structure": "a calculated one from the Alexandria database"}, "ground_state": {"method": "r²SCAN", "program": "dft", "energy_above_hull_meV_per_atom": 0, "magnetic_order": "none"}, "notes_on_the_results": {"notes": ["The k-mesh may be coarse for the vibrations. It wasn't refined further, since a small error in their forces would change the static permittivity by under 4%.", "The least direct gap is only 1.04 eV in r²SCAN, whose gaps are usually too narrow, so the electronic permittivity and the figures that grow with it may be too large. In our tests r²SCAN's ε∞ was 7% above measurement in GaAs, but 29% in Cu₂O, whose band edge has d states.", "Of the 3.05 that the ions add to the mean permittivity, 1.57 comes from the vibration at 161 cm⁻¹ (kinetic energy 52% In and 46% Au) and 1.48 from that at 138 cm⁻¹ (62% Hf, 25% In and 13% Au). The polar vibrations' mean frequency, weighted by what each adds and taken over inverse squares, is 149 cm⁻¹.", "The lowest optical vibration's kinetic energy is 62% Hf, 25% In and 13% Au, and the highest one's 52% In and 46% Au."], "on_the_method": {"known_error": "In our tests against measurements, in r²SCAN, electronic permittivities over 5, in transition metals' compounds, were typically 16% too high (12 crystals), and static ones from 20 to 40 were 16% off (20, mostly measured at room temperature)."}}, "run_times": {"this_property": ["r²SCAN DFPT Γ-point phonons, permittivity and Born charges with their ground state (3 atoms, 7×7×7 k-mesh, further k-points of its own for the field's response): 25 s on 4 vCPUs (AMD EPYC)."]}}